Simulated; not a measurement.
{"formula": "Ta2O5", "space_group": "C2/c", "property": "a dopant's or impurity's charge states, levels and formation energy", "of": {"defect": "In on Ta's site"}, "series": ["Guests on Ta's site in Ta2O5 (C2/c)", "In on Ta's site in different crystals"], "results": {"r²SCAN": {"method": {"name": "r²SCAN supercell at one k-point, searched from several starting structures in PBEsol, corrected for its size, and set against HSE06's band edges, with the energies of the states that are stable or nearly so from a larger supercell of 168 atoms", "program": "VASP 6.6.1 for the supercells and the alignment of the band edges, and our DFT code for the host's permittivities, gap in HSE06 and competing phases, with our own scripts for the search, the relaxations and the size correction", "known_error": "As it's run here, against 16 measured levels of s and p elements on a site (12 in Si or Ge), this method was 0.09 eV off on average, or 7% of the gap (34% at worst), where guessing mid-gap is 31% off. That passed our mark. It gave no value for 2 more. The tests of the method as it's run here weren't blind: the calculation, and our rules for which values count, were refined after results on those cases had been seen, though nothing was fitted to them. Localised holes have come out as much as 0.8 eV too deep, which for Zn in Ga₂O₃ was 108% of the measured depth. Formation energies were checked only for 8 interstitial 3d metals in Si, and were 0.43 eV (16%) from measured ones on average, and mostly too low.", "formation_energies": "They are VASP's, all raised by 0.01 eV, which is our DFT code's difference from it on single points at a charge of −2, each with its own elements. That is because VASP's PAW files here are lighter."}, "values": {"host_band_gap_in_HSE06_eV": 4.74, "stable_charges": [0, -1, -2], "further_charges_may_be_stable": true, "transition_levels": [{"charges": "0/-1", "above_valence_band_eV": null, "below_conduction_band_eV": null}, {"charges": "-1/-2", "rests_on": "the carrier's orbital in the distorted cell without it, which avoids self-interaction", "above_valence_band_eV": 1.26, "below_conduction_band_eV": 3.48, "kind": "hole localised at the defect"}], "formation_energy_with_fermi_level_at_valence_band_top_eV": {"0": 4.43, "-1": 5.03, "-2": 6.29}, "formation_energy_with_fermi_level_in_mid_gap_eV": 1.55, "growth_for_these_energies": {"favours_the_defect": "most", "chemical_potentials_from_elements_at_0_K_eV": {"In": -3.33, "Ta": -8.07}, "in_equilibrium_with": ["O₂ gas at 1000 K and 1 bar", "solid InTaO₄ from the Materials Project"]}, "unpaired_electrons": {"0": 0, "-1": 1, "-2": 0}, "capture_of_a_carrier": {"charge_before": -1, "captures": "electron", "zero_phonon_line_eV": 3.48, "relaxation_energy_eV": 1.44, "mean_phonon_energy_meV": 53, "huang_rhys_factor": 27.3, "classical_barrier_to_nonradiative_capture_eV": 0.73, "emission_peak_if_radiative_eV": 2.05, "emission_width_at_300_K_eV": 0.74}}, "bader_charges": {"method": "Bader's partition of r²SCAN's density in our DFT code, on VASP's structures and spins, in units of e. They are usually much smaller than formal charges.", "by_the_cell's_charge": {"0": {"guest": 2.07, "atom_that_it_replaces": 3.05, "nearest_neighbours": [{"element": "O", "count": 6, "mean_charge": -1.04, "in_the_perfect_crystal": -1.23}]}, "−2": {"guest": 2.07, "atom_that_it_replaces": 3.05, "nearest_neighbours": [{"element": "O", "count": 6, "mean_charge": -1.22, "in_the_perfect_crystal": -1.23}]}}}, "second_code": {"method": "Our DFT code repeated the stable states in r²SCAN as single points on VASP's structures and spins, with its own PAW files and its own energies of the elements. It then searched each for a lower electronic state, with the spin free and the atoms held. The structures, the band edges, any change in a larger supercell and any hydrogen-like estimate are taken from the first calculation, so those aren't checked. For a localised carrier only the closed shell at its structure was repeated, since its energy is taken from that.", "levels_above_valence_band": {"(−1/−2)": {"VASP_eV": 1.26, "dft_eV": 1.25, "difference_as_percent_of_the_gap": -0.1}}, "formation_energy_from_the_elements_in_mid_gap": {"VASP_eV": 6.27, "dft_eV": 6.28, "difference_as_percent": 0.1}, "search_by_charge": {"0": "It found no state more than 0.05 eV lower.", "−2": "It found no state more than 0.05 eV lower."}}}, "HSE06": {"method": {"name": "HSE06 supercell at one k-point, with the atoms relaxed from where r²SCAN left them after a search in PBEsol, and corrected for its size, with r²SCAN's changes of energy in a larger supercell of 168 atoms", "program": "Our DFT code, after the semilocal runs in VASP 6.6.1, with our own scripts for the search, the relaxations and the size correction", "known_error": "As it's run here, against 18 measured levels of s and p elements on a site (13 in Si or Ge), this method was 0.08 eV off on average, or 9% of the gap (36% at worst), and mostly too high, where guessing mid-gap is 32% off. That passed our mark. The tests of the method as it's run here weren't blind: the calculation, and our rules for which values count, were refined after results on those cases had been seen, though nothing was fitted to them. It usually binds a localised hole less deeply than the study in r²SCAN does."}, "values": {"host_band_gap_eV": 4.75, "stable_charges": [0, -1, -2], "further_charges_may_be_stable": true, "transition_levels": [{"charges": "0/-1", "above_valence_band_eV": 0.92, "below_conduction_band_eV": 3.83}, {"charges": "-1/-2", "above_valence_band_eV": 1.25, "below_conduction_band_eV": 3.5}], "capture_of_a_carrier": {"charge_before": -1, "captures": "electron", "zero_phonon_line_eV": 3.5, "relaxation_energy_eV": 1.69, "mean_phonon_energy_meV": 50, "huang_rhys_factor": 33.7, "classical_barrier_to_nonradiative_capture_eV": 0.48, "emission_peak_if_radiative_eV": 1.81, "emission_width_at_300_K_eV": 0.79}}}, "DD-RSH-CAM": {"method": {"name": "DD-RSH-CAM supercell at one k-point, with the atoms relaxed from where r²SCAN left them after a search in PBEsol, and from its own state with a further hole, and corrected for its size, with r²SCAN's changes of energy in a larger supercell of 168 atoms", "program": "Our DFT code, after the semilocal runs in VASP 6.6.1, with our own scripts for the search, the relaxations and the size correction", "known_error": "As it's run here, against 16 measured levels of s and p elements on a site (13 in Si or Ge), this method was 0.10 eV off on average, or 10% of the gap (42% at worst), and mostly too high, where guessing mid-gap is 31% off. That passed our mark. It gave no value for 2 more. The tests of the method as it's run here weren't blind: the calculation, and our rules for which values count, were refined after results on those cases had been seen, though nothing was fitted to them. Localised holes have come out over 1 eV too deep, which for Li in MgO is over 150% of the measured depth."}, "values": {"host_band_gap_eV": 5.64, "stable_charges": [0, -1, -2], "further_charges_may_be_stable": true, "transition_levels": [{"charges": "0/-1", "above_valence_band_eV": 1.49, "below_conduction_band_eV": 4.15}, {"charges": "-1/-2", "above_valence_band_eV": 2.15, "below_conduction_band_eV": 3.49}], "capture_of_a_carrier": {"charge_before": -1, "captures": "electron", "zero_phonon_line_eV": 3.49, "relaxation_energy_eV": 1.85, "mean_phonon_energy_meV": 50, "huang_rhys_factor": 36.9, "classical_barrier_to_nonradiative_capture_eV": 0.36, "emission_peak_if_radiative_eV": 1.64, "emission_width_at_300_K_eV": 0.83}}}}, "agreement": "The functionals r²SCAN, HSE06 and DD-RSH-CAM agree that this defect can turn negative (an acceptor level), and that it is stable at a charge of 0, −1 and −2. A level counts here however deep it is, and needn't dope the crystal. Further charges may be stable in each. Of the levels that can be compared, (−1/−2) differs most: r²SCAN, HSE06 and DD-RSH-CAM put it 27%, 26% and 38% of the way up their gaps, and differ by 12% of the gap. Levels that aren't settled in r²SCAN are left out of this comparison, and may differ more. These results aren't independent: the hybrids start from r²SCAN's structures and spins, from each other's, or from their own with a further hole, and try no other charge, and r²SCAN takes HSE06's band edges. At a charge of 0 their spins differ, with a net moment of 0 μB in r²SCAN, 0 μB in HSE06 and 2 μB in DD-RSH-CAM.", "formation_energy_from_the_elements_in_mid_gap": {"about": "The guest comes from its element at 0 K, and any atom that it replaces returns to its own, so no compound limits their chemical potentials. The Fermi level is in the middle of HSE06's gap, and each method has its own lowest charge there. The elements have r²SCAN's structures and magnetic orders in each method, but for weak moments and moves worth under 0.05 eV, and any change that r²SCAN found in a larger supercell is added in each, unless the notes on HSE06 say otherwise. Unless it's noted otherwise, the r²SCAN and rev-vdW-DF2 values are VASP's, shifted by our DFT code's difference from it on single points in r²SCAN. The HSE06 value comes from the same code and supercells as its levels, with no dispersion forces. The rev-vdW-DF2 value comes from single points in VASP on r²SCAN's structures and spins, at each charge within 0.5 eV of the lowest in r²SCAN. HSE06's and rev-vdW-DF2's formation energies haven't been checked against measurements. HSE06's value rests on elemental Ta, and a hybrid is poorly suited to a metal with partly filled d bands.", "r²SCAN": {"program": "VASP, shifted towards our DFT code", "charge": -2, "energy_eV": 6.28}, "HSE06": {"program": "our DFT code", "charge": -2, "energy_eV": 6.56, "by_charge_with_fermi_level_at_valence_band_top_eV": {"0": 9.14, "−1": 10.06, "−2": 11.31}}, "rev-vdW-DF2": {"program": "VASP, shifted towards our DFT code", "charge": -2, "energy_eV": 6.28}, "agreement": {"on_the_sign": "they agree", "spread_eV": 0.28, "spread_as_percent_of_the_mean_size": 4}}, "explaining_quantities": {"about": "These are for the first supercell, and the charges that came out stable, except those whose energy is only an estimate. Each functional relaxes from the last one's structure, and stops once it's predicted to gain under 8 meV more (16 in r²SCAN, after its first step), so distances may be a few hundredths of an Å off its own minimum, or still the last one's. One k-point can split bonds that should be equal, by as much as 6% for a soft centre in a narrow gap, and so a splitting of that size doesn't show a real distortion. A guest's move off its site may be false too. Orbitals are Kohn–Sham ones at the supercell's one k-point, which misses the band edges, and count from that functional's own valence-band top with no correction for the cell's charge, so they aren't transition levels. The nearest atoms needn't all be bonded.", "host_band_edges_on_r²SCAN's_structure_with_the_mean_potentials_aligned": {"r²SCAN": {"valence_band_top_eV": 0.0, "conduction_band_bottom_eV": 3.63}, "HSE06": {"valence_band_top_eV": -0.72, "conduction_band_bottom_eV": 4.02}}, "host_static_permittivity_in_r²SCAN_principal_values": [20.1, 29.1, 47.3], "r²SCAN": {"moments_and_shares": "within VASP's atomic spheres", "nearest_atoms_of_the_replaced_atom_Å": {"O": [1.84, 1.91, 1.99, 1.99, 2.13, 2.16]}, "by_charge": {"0": {"nearest_atoms_Å": {"O": [2.0, 2.05, 2.05, 2.21, 2.22, 2.34]}, "guest_off_its_site_Å": 0.28, "largest_move_of_a_host_atom_Å": 0.75, "the_cell's_moment_μB": 0, "highest_filled_orbital": {"eV": -0.02, "percent_on_the_guest": 1}, "lowest_empty_orbital": {"eV": 3.35, "percent_on_the_guest": 0}}, "-1": {"nearest_atoms_Å": {"O": [2.07, 2.09, 2.1, 2.12, 2.19, 2.22]}, "guest_off_its_site_Å": 0.08, "largest_move_of_a_host_atom_Å": 0.24, "percent_of_the_trapped_carrier_on_the_guest": 1}, "-2": {"nearest_atoms_Å": {"O": [2.04, 2.08, 2.1, 2.13, 2.22, 2.23]}, "guest_off_its_site_Å": 0.04, "largest_move_of_a_host_atom_Å": 0.21, "the_cell's_moment_μB": 0, "highest_filled_orbital": {"eV": -0.07, "percent_on_the_guest": 1}, "lowest_empty_orbital": {"eV": 3.74, "percent_on_the_guest": 0}}}}, "HSE06": {"moments_and_shares": "Hirshfeld's and Voronoi's, in our DFT code", "nearest_atoms_of_the_replaced_atom_Å": {"O": [1.83, 1.91, 1.98, 1.99, 2.12, 2.15]}, "by_charge": {"0": {"nearest_atoms_Å": {"O": [2.0, 2.04, 2.05, 2.19, 2.21, 2.33]}, "guest_off_its_site_Å": 0.29, "largest_move_of_a_host_atom_Å": 0.75, "the_cell's_moment_μB": 0, "highest_filled_orbital": {"eV": -0.03, "percent_on_the_guest": 0}, "lowest_empty_orbital": {"eV": 4.81, "percent_on_the_guest": 0}}, "-1": {"nearest_atoms_Å": {"O": [2.06, 2.09, 2.12, 2.12, 2.16, 2.22]}, "guest_off_its_site_Å": 0.13, "largest_move_of_a_host_atom_Å": 0.25, "the_cell's_moment_μB": 1, "moment_on_the_guest_μB": 0.01, "highest_filled_orbital": {"eV": -0.13, "percent_on_the_guest": 0}, "lowest_empty_orbital": {"eV": 2.62, "percent_on_the_guest": 1}}, "-2": {"nearest_atoms_Å": {"O": [2.04, 2.08, 2.1, 2.13, 2.21, 2.24]}, "guest_off_its_site_Å": 0.04, "largest_move_of_a_host_atom_Å": 0.21, "the_cell's_moment_μB": 0, "highest_filled_orbital": {"eV": -0.08, "percent_on_the_guest": 0}, "lowest_empty_orbital": {"eV": 4.89, "percent_on_the_guest": 0}}}}, "DD-RSH-CAM": {"moments_and_shares": "Hirshfeld's and Voronoi's, in our DFT code", "nearest_atoms_of_the_replaced_atom_Å": {"O": [1.82, 1.9, 1.98, 1.99, 2.12, 2.14]}, "by_charge": {"0": {"nearest_atoms_Å": {"O": [2.07, 2.1, 2.11, 2.15, 2.16, 2.17]}, "guest_off_its_site_Å": 0.14, "largest_move_of_a_host_atom_Å": 0.27, "the_cell's_moment_μB": 2, "moment_on_the_guest_μB": 0.02, "highest_filled_orbital": {"eV": -0.15, "percent_on_the_guest": 0}, "lowest_empty_orbital": {"eV": 3.68, "percent_on_the_guest": 1}}, "-1": {"nearest_atoms_Å": {"O": [2.06, 2.09, 2.11, 2.13, 2.15, 2.23]}, "guest_off_its_site_Å": 0.14, "largest_move_of_a_host_atom_Å": 0.25, "the_cell's_moment_μB": 1, "moment_on_the_guest_μB": 0.01, "highest_filled_orbital": {"eV": -0.15, "percent_on_the_guest": 0}, "lowest_empty_orbital": {"eV": 4.3, "percent_on_the_guest": 1}}, "-2": {"nearest_atoms_Å": {"O": [2.03, 2.08, 2.1, 2.14, 2.2, 2.24]}, "guest_off_its_site_Å": 0.05, "largest_move_of_a_host_atom_Å": 0.2, "the_cell's_moment_μB": 0, "highest_filled_orbital": {"eV": -0.1, "percent_on_the_guest": 0}, "lowest_empty_orbital": {"eV": 5.78, "percent_on_the_guest": 0}}}}}, "structure": {"host": {"relaxed_in": "r²SCAN", "relaxed_by": "our DFT code", "cell": {"a": 12.823, "b": 4.867, "c": 5.535, "beta": 103.8}, "sites": [["Ta", "8f", 0.1403, 0.2463, 0.2657], ["O", "4e", 0, 0.1033, 0.25], ["O", "8f", 0.1103, 0.4453, 0.9752], ["O", "8f", 0.2049, 0.0705, 0.6276]], "starting_structure": "a calculated one from the Open Quantum Materials Database"}, "defect_in_r²SCAN": {"supercell_vectors_Å": [[6.411, -7.301, 0.028], [-7.755, -2.434, 5.341], [-5.068, -7.301, -5.397]], "the_16_nearest_atoms_from_the_guest_by_charge_Å": {"0": [["O", -1.88, -0.68, -0.06], ["O", 1.22, -1.43, -0.8], ["O", 0.05, 1.24, -1.63], ["O", 0.18, 1.9, 1.12], ["O", 0.44, -0.61, 2.09], ["O", 1.6, 1.45, 0.87], ["O", -0.96, -1.43, -2.69], ["O", -0.53, -3.09, 1.16], ["O", 2.91, -1.08, 1.35], ["Ta", -3.45, 0.23, -0.15], ["O", -2.75, 1.75, -1.23], ["Ta", 2.24, 0.24, 2.66], ["Ta", 0.8, -2.16, -2.65], ["Ta", -0.56, -2.17, 2.76], ["Ta", 2.99, -2.15, -0.17], ["Ta", 0.69, 2.66, -2.54]], "-1": [["O", -1.91, -0.79, -0.16], ["O", -0.04, 0.95, -1.86], ["O", -0.75, 1.66, 1.03], ["O", 1.08, -1.6, -0.89], ["O", 0.35, -0.82, 2.0], ["O", 1.91, 0.97, 0.58], ["Ta", 2.17, 0.08, 2.48], ["O", 2.83, -1.42, 1.34], ["O", -1.11, -1.64, -2.86], ["O", -0.67, -3.29, 1.04], ["O", -2.87, 1.53, -1.36], ["Ta", -3.53, 0.0, -0.25], ["Ta", -0.67, -2.36, 2.62], ["O", 1.0, 3.35, -0.81], ["O", 2.42, 1.59, -2.17], ["Ta", 0.66, -2.33, -2.75]], "-2": [["O", -0.04, 0.98, -1.79], ["O", -1.9, -0.83, -0.12], ["O", -0.73, 1.64, 1.09], ["O", 1.09, -1.62, -0.83], ["O", 0.35, -0.83, 2.03], ["O", 1.92, 0.96, 0.62], ["Ta", 2.17, 0.08, 2.51], ["O", -1.09, -1.66, -2.8], ["O", 2.85, -1.43, 1.38], ["O", -2.86, 1.53, -1.32], ["Ta", -3.51, -0.01, -0.21], ["O", -0.66, -3.32, 1.08], ["O", 1.02, 3.34, -0.76], ["Ta", -0.66, -2.37, 2.66], ["Ta", 0.68, -2.36, -2.67], ["Ta", 0.61, 2.42, -2.68]]}}}, "notes": {"on all the methods": ["Charges from 0 to −2 were calculated, in a supercell of 70 atoms whose images lie 9.7 Å apart. There, at one mean-value k-point, away from Γ, VASP relaxed 44 defect structures with PBEsol, and then, with r²SCAN, the best at each charge that the defect held. A relaxation stops, often at its first step in the second functional, once it is predicted to gain under 4 meV more in the first or 8 meV in the second (16 after its first step), and that gain is counted. One that runs out of steps may have up to 50 meV left. The size correction (after Kumagai and Oba) uses a static permittivity of 20 to 47 by axis. Of the structures in PBEsol, 16 began from random distortions, at charges of 0 and −2, and twelve of these came to no usable end. Where PBEsol left other forms near the best there, the lowest few were relaxed in r²SCAN too. That stage found no clearly lower state that is counted.", "No run was made at a positive charge, since the search stops where PBEsol shows no level of the defect's own for more holes, so such a state isn't ruled out.", "Only the nearest neighbours are listed, so longer bonds may be left out.", "Every value leaves out spin–orbit coupling, which in r²SCAN narrows the host's gap by 0.03 eV (1%).", "The host was relaxed with its symmetry kept. On a coarser k-mesh that both codes took, VASP's gap with the supercell's PAW files differs from our DFT code's in HSE06 by −0.093 eV (−2.0%), and in DD-RSH-CAM by −0.162 eV (−2.9%). The conduction-band bottom is set by our DFT code's gap, so depths below it from VASP's cells would change by as much against VASP's own.", "DD-RSH-CAM's share of exact exchange comes from the electronic permittivity in r²SCAN, and wasn't made self-consistent. Fitted to the screening in the random-phase approximation on r²SCAN's bands, its inverse range is 1.43 Å⁻¹.", "The search can still miss a lower structure. In 91 settled defects of a random sample, twelve further random starting structures at each charge that they held lowered the least energy at some Fermi level by over 0.1 eV in 11, in r²SCAN's first supercell. The median of those falls was 0.4 eV (17% of the gap), and the largest 1.9 eV. Counting unstable charges too, 27 of 424 states fell by over 0.1 eV. This record's values include no such further random structures.", "To scale any error here, 0.1 eV is 2.1% of this crystal's gap in HSE06. The tests and other runs of ours that the methods' notes cite mostly used earlier builds of the programs."], "on r²SCAN": ["Aligned by the mean electrostatic potential, HSE06's valence-band top lies 0.72 eV below r²SCAN's, and its conduction-band bottom 0.39 eV above r²SCAN's, whose gap is 3.63 eV with the supercell's settings. Unless it is said below, a deep level stays put while those edges move, so its depth changes by that edge's shift.", "With r²SCAN, VASP also relaxed the states that are stable or nearly so in a larger supercell, of 168 atoms whose images lie 12.8 Å apart, and corrected them likewise. That changed their energies by +0.03 eV at 0, +0.02 eV at −1 with the hole trapped and +0.09 eV at −2. The results include those changes, while the structures and the relaxation that follows a capture are the first cell's. Any other charge takes the change of the nearest one that was repeated without a trapped carrier. Counting from the valence-band top, the first cell alone gave (0/−1) unsettled at 0.61 eV; (−1/−2) at 1.18 eV.", "The level (0/−1) isn't settled, since if the localised hole comes out too deep, it comes out too near the valence band. The crossing (0/−2) doesn't depend on that, and lies 0.93 eV above the valence-band top. At the level (−1/−2) the hole is localised on a single O (one with 1 In and 1 Ta neighbours). Its energy is taken from the orbital that it empties, in the distorted cell with that orbital filled, since r²SCAN would spread it out, and moves with the valence-band top from r²SCAN to HSE06.", "At a charge of −2, it has 6 O at 2.04 to 2.23 Å, where Ta had 6 O at 1.84 to 2.15 Å. At a charge of 0, it has 6 O at 2.00 to 2.34 Å, where Ta had 6 O at 1.84 to 2.15 Å, and lies 0.3 Å off the site, and one O atom has moved 0.7 Å off its site, and two O have formed a bond of 1.51 Å. At a charge of −1 the defect has the localised hole. 76% of its orbital is on one O, with 6% on another O nearby. The first O's bond to Ta, of 1.81 Å, lengthens by 0.22 Å, and its bond to In, of 2.04 Å, lengthens by 0.05 Å.", "At a charge of −1 the defect can capture an electron from the conduction-band bottom, which frees 3.48 eV. The atoms then move, by 3.3 amu^½ Å in mass-weighted distance, and give 1.44 eV to phonons, so the emission peaks at 2.05 eV. Of that relaxation, 0.37 eV is the correction for the cell's size, mostly for the ions' polarisation beyond it. The motion and its forces are only those within the cell. By the forces that set off that motion, the phonons' mean energy is 53 meV, and so the Huang–Rhys factor is 27. That makes the band 0.65 eV wide at half its height in the cold, and 0.74 eV at 300 K. The two states' parabolas cross 0.73 eV up, which is the classical barrier to capture without light. Any error in HSE06's gap passes into these energies. Stiff modes rule the phonons' mean energy, so the Huang–Rhys factor is a lower bound. In our tests of an earlier version of this method in GaN, emission peaks were 0.15 to 0.9 eV too low, or 4 to 26% of its gap.", "By this method a hole also traps itself in the perfect crystal, by 0.50 eV, so no more than the rest of its depth binds it to the defect.", "These numbers aren't settled, and are only for information. Counted from the valence-band top, the runs put the level (0/−1) at 0.59 eV.", "O₂ is taken as no richer than at 1000 K and 1 bar, and all else is at 0 K. With the Fermi level less than 1.60 eV below the conduction-band bottom its energy is below zero, so it would form until it had pushed the Fermi level back.", "In such a compound of Ta, HSE06's gap may be too wide as well as too narrow, and the levels' depths err with it. The edges' error also passes into the formation energies of charged states, and of those with a shallow or localised carrier.", "The chemical potentials rest on energies at 0 K in r²SCAN, by our DFT code, of the elements, the host and any competing phases, each relaxed within its symmetry and searched for lower magnetic states in small cells. Those phases were picked from lists of known and predicted crystals by earlier calculations and learned potentials' estimates, so one may have been missed. Unmeasured cells that seem to be only the host with a little of the guest weren't counted.", "Between the charges 0 and −2 this In's Bader charge changes by only 0.01 e, so the carriers that make that difference probably lie mostly on the host's atoms.", "This In has no valence electron left to give once the defect's charge is −2, so at 0 the further holes are on the host's atoms."], "on HSE06": ["Our DFT code then relaxed the perfect cell and three of the defect's structures in HSE06, on the same lattice. The perfect cell's atoms moved by up to 0.04 Å, which gained 0.10 eV, and the defect's structures were given the same moves beforehand. The valence-band top and the gap of 4.75 eV are HSE06's by our DFT code for the crystal's own cell, whose atoms were relaxed likewise, but on a k-mesh and with its symmetry kept. That widened the gap by 0.01 eV.", "At each structure's end our DFT code searched for a lower electronic state, with the net spin free. The atoms were held in that search, so it can miss a state that is lower only once they have moved. For the states that count it found none more than 0.03 eV lower.", "With r²SCAN, VASP also relaxed the states that are stable or nearly so in a larger supercell, of 168 atoms whose images lie 12.8 Å apart, and corrected them likewise. That changed their energies by +0.03 eV at 0, +0.02 eV at −1 and +0.09 eV at −2. HSE06 wasn't run in that cell, and its energies at those charges are given the same changes. Any other charge takes the change of the nearest one that was repeated without a trapped carrier. Where its own hole is spread and not trapped, that state takes the change of the one without it.", "As the Fermi level rises through the gap, the defect's charge goes from 0 to −1, then −2. (0/−1) lies 0.92 eV above the valence-band top and 3.83 eV below the conduction-band bottom. (−1/−2) lies 1.25 eV above the valence-band top and 3.50 eV below the conduction-band bottom. No positive state was found to be stable in the gap.", "Counting from the valence-band top, the study from r²SCAN's energies, in HSE06's gap of 4.74 eV on r²SCAN's structure, has (0/−1) unsettled at 0.59 eV; (−1/−2) at 1.26 eV. That study's energy at a charge of −1 isn't plain r²SCAN's, whose self-interaction tends to spread a carrier. The trapped hole's energy is taken from its orbital, as calculated in the same structure without that carrier.", "At a charge of −2, it has 6 O at 2.04 to 2.24 Å, where Ta had 6 O at 1.83 to 2.15 Å. At a charge of −1, with one unpaired electron and 83% of the atoms' spin on one O, it has 6 O at 2.06 to 2.22 Å, where Ta had 6 O at 1.83 to 2.15 Å. At a charge of 0, it has 6 O at 2.00 to 2.33 Å, where Ta had 6 O at 1.83 to 2.15 Å, and lies 0.3 Å off the site, and one O atom has moved 0.8 Å off its site, and two O have formed a bond of 1.47 Å.", "The defect's own relaxation in HSE06 gained 0.04 eV at 0, 0.02 eV at −1 and 0.01 eV at −2. With self-interaction taken out, the study in r²SCAN traps a hole 1.26 eV from the valence-band top, at a charge of −1. Methods can differ by half an eV or more on such a carrier, even on one structure.", "At a charge of −1 the defect can capture an electron from the conduction-band bottom, which frees 3.50 eV. The atoms then move, by 3.6 amu^½ Å in mass-weighted distance, and give 1.69 eV to phonons, so the emission peaks at 1.81 eV. Of that relaxation, 0.35 eV is the correction for the cell's size, mostly for the ions' polarisation beyond it. The motion and its forces are only those within the cell. By the forces that set off that motion, the phonons' mean energy is 50 meV, and so the Huang–Rhys factor is 34. That makes the band 0.69 eV wide at half its height in the cold, and 0.79 eV at 300 K. The two states' parabolas cross 0.48 eV up, which is the classical barrier to capture without light. Any error in HSE06's gap passes into these energies. Stiff modes rule the phonons' mean energy, so the Huang–Rhys factor is a lower bound. This hybrid's light, as it's calculated here, wasn't checked against measurement.", "In such a compound of Ta, HSE06's gap may be too wide as well as too narrow, and the levels' depths err with it.", "The search can miss holes that are trapped on separate anions, and the hybrid was given a further start for them only where its notes say so, on one choice of atoms. So a state with several holes may lie lower than any here, by some tenths of an eV or more, which would move or add levels on the valence band's side.", "This In has no valence electron left to give once the defect's charge is −2, so at 0 the further holes are on the host's atoms."], "on DD-RSH-CAM": ["Our DFT code then relaxed the perfect cell and four of the defect's structures in DD-RSH-CAM, on the same lattice. The perfect cell's atoms moved by up to 0.07 Å, which gained 0.39 eV, and the defect's structures were given the same moves beforehand. The valence-band top and the gap of 5.64 eV are DD-RSH-CAM's by our DFT code for the crystal's own cell, whose atoms were relaxed likewise, but on a k-mesh and with its symmetry kept. That widened the gap by 0.02 eV. DD-RSH-CAM's share of exact exchange falls from 100% at short range to 19% at long range, which is the inverse of the crystal's electronic permittivity, and is half way between at 0.3 Å. Where a band edge is made of d levels whose shell isn't full, DD-RSH-CAM's gap can be far too wide: by 1 to 3 eV in the monoxides from MnO to NiO (Liu et al., 2020, J. Phys.: Condens. Matter 32, 015502). In our tests it is 0.7 eV too wide in TiO₂, whose shell is empty, and in LiCoO₂, whose cobalt has no moment, it is 6.5 eV where HSE06 gives 4.2.", "At each structure's end our DFT code searched for a lower electronic state, with the net spin free. The atoms were held in that search, so it can miss a state that is lower only once they have moved. For the states that count it found none more than 0.03 eV lower.", "At a charge of 0 the defect was also relaxed from this hybrid's state at a charge of −1, with a further hole put on another O nearby, which gave the state that counts, whose gain on relaxing is from there. It takes the larger supercell's change at −1, whatever is said of its own charge.", "With r²SCAN, VASP also relaxed the states that are stable or nearly so in a larger supercell, of 168 atoms whose images lie 12.8 Å apart, and corrected them likewise. That changed their energies by +0.03 eV at 0, +0.02 eV at −1 and +0.09 eV at −2. DD-RSH-CAM wasn't run in that cell, and its energies at those charges are given the same changes. Any other charge takes the change of the nearest one that was repeated without a trapped carrier. Where its own hole is spread and not trapped, that state takes the change of the one without it.", "As the Fermi level rises through the gap, the defect's charge goes from 0 to −1, then −2. (0/−1) lies 1.49 eV above the valence-band top and 4.15 eV below the conduction-band bottom. (−1/−2) lies 2.15 eV above the valence-band top and 3.49 eV below the conduction-band bottom. No positive state was found to be stable in the gap.", "Counting from the valence-band top, the study from r²SCAN's energies, in HSE06's gap of 4.7 eV, has (0/−1) unsettled at 0.59 eV; (−1/−2) at 1.26 eV. That puts (−1/−2) 3.48 eV below HSE06's conduction-band bottom. That study's energy at a charge of −1 isn't plain r²SCAN's, whose self-interaction tends to spread a carrier. The trapped hole's energy is taken from its orbital, as calculated in the same structure without that carrier.", "At a charge of −2, it has 6 O at 2.03 to 2.24 Å, where Ta had 6 O at 1.82 to 2.14 Å. At a charge of −1, with one unpaired electron and 86% of the atoms' spin on one O, it has 6 O at 2.06 to 2.23 Å, where Ta had 6 O at 1.82 to 2.14 Å. At a charge of 0, with two unpaired electrons and 88% of the atoms' spin on two O, it has 6 O at 2.07 to 2.17 Å, where Ta had 6 O at 1.82 to 2.14 Å.", "The defect's own relaxation in DD-RSH-CAM gained 0.47 eV at 0, 0.04 eV at −1 and 0.02 eV at −2. With self-interaction taken out, the study in r²SCAN traps a hole 1.26 eV from the valence-band top, at a charge of −1. Methods can differ by half an eV or more on such a carrier, even on one structure.", "At a charge of −1 the defect can capture an electron from the conduction-band bottom, which frees 3.49 eV. The atoms then move, by 3.7 amu^½ Å in mass-weighted distance, and give 1.85 eV to phonons, so the emission peaks at 1.64 eV. Of that relaxation, 0.36 eV is the correction for the cell's size, mostly for the ions' polarisation beyond it. The motion and its forces are only those within the cell. By the forces that set off that motion, the phonons' mean energy is 50 meV, and so the Huang–Rhys factor is 37. That makes the band 0.72 eV wide at half its height in the cold, and 0.83 eV at 300 K. The two states' parabolas cross 0.36 eV up, which is the classical barrier to capture without light. Any error in DD-RSH-CAM's gap passes into these energies. Stiff modes rule the phonons' mean energy, so the Huang–Rhys factor is a lower bound. This hybrid's light, as it's calculated here, wasn't checked against measurement.", "The search can miss holes that are trapped on separate anions, and the hybrid was given a further start for them only where its notes say so, on one choice of atoms. So a state with several holes may lie lower than any here, by some tenths of an eV or more, which would move or add levels on the valence band's side.", "A further hole began with its spin parallel to the others. "]}, "run_times": ["HSE06 single point, with a search for lower states, in our DFT code, 2 runs (70 atoms): 444 to 448 s each on 8 vCPUs (AMD EPYC, Intel Xeon).", "HSE06 relaxation, with a search for lower states, in our DFT code (70 atoms): 16 s on one H200.", "HSE06 band edges of the host in our DFT code (14 atoms): 24 s on 16 vCPUs (AMD EPYC).", "HSE06 relaxation of the host's own cell in our DFT code (14 atoms): 191 s on 8 vCPUs (Intel Xeon).", "HSE06 band edges of the host in our DFT code (14 atoms): 157 s on 8 vCPUs (Intel Xeon).", "HSE06 relaxation, with a search for lower states, in our DFT code, 3 runs (70 atoms): 470 to 3,156 s each on 8 vCPUs (AMD EPYC, Intel Xeon).", "DD-RSH-CAM single point, with a search for lower states, in our DFT code, 2 runs (70 atoms): 620 to 703 s each on 8 vCPUs (AMD EPYC, Intel Xeon).", "DD-RSH-CAM relaxation, with a search for lower states, in our DFT code, 5 runs (70 atoms): 625 to 6,521 s each on 8 vCPUs (AMD EPYC, Intel Xeon).", "DD-RSH-CAM band edges of the host in our DFT code (14 atoms): 86 s on 16 vCPUs (AMD EPYC).", "DD-RSH-CAM relaxation of the host's own cell in our DFT code (14 atoms): 487 s on 8 vCPUs (Intel Xeon).", "DD-RSH-CAM band edges of the host in our DFT code (14 atoms): 159 s on 8 vCPUs (AMD EPYC).", "HSE06 single point of a reference in our DFT code, 2 runs (1 atoms): 26 to 27 s each on 8 vCPUs (AMD EPYC).", "r²SCAN single point, with a search for lower states, in our DFT code, 4 runs (70 atoms): 41 to 606 s each on 8 vCPUs (AMD EPYC, Intel Xeon).", "r²SCAN single point of a reference in our DFT code, 2 runs (1 atoms): 4 s each on 8 vCPUs (AMD EPYC)."]}